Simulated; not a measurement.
{"material": "amorphous Ti₀.₈Hf₀.₂O₂ on 4H-SiC", "family": "amorphous insulators on GaN and silicon carbide", "design": {"channel": "4H-SiC", "host": "Ti", "guest": "Hf", "share": 0.2, "nitrogen": 0}, "what": "one periodic stack of amorphous Ti₀.₈Hf₀.₂O₂ and 4H-SiC(0001), with two interfaces", "formula": "Hf6Ti24C120H24O72Si120", "method": "Quenched from the melt with the learned potential PET-MAD, and partly relaxed in r²SCAN with the channel's inner planes held. The barriers use this stack's line-up, HSE06 edges for the channel, and dielectric-dependent PBE0 edges for the vibrating glass. The channel is two mirrored halves, whose backs are capped with hydrogen and face each other across a gap.", "check_against_measurements": {"summary": "Barriers for holes were compared with 18 photoemission values from three groups, mostly of simple oxides on GaN. A change of insulator within one group's values was 0.63 eV off, against 1.03 eV for predicting no change, but among the metal oxides alone it was hardly better than predicting no change. Barriers for electrons failed the same check (1.6 eV off, no better than no change), and oxynitrides, the interface's own dipole and the other properties are unchecked.", "properties": {"barrier for holes": {"bar": "missed, with an error in a change of 0.63 eV, where 0.5 was allowed and predicting no change gives 1.03", "least_change_taken_as_resolved": "0.65 eV"}}, "failed": {"barrier for electrons": "an error in a change of 1.63 eV, against a bar of 0.50 and 1.60 for predicting no change"}}, "known_limit": "Against 12 measured cases on GaN and SiC, ten of this method's conduction edges were within about 0.8 eV, as often high as low. MgO's was about 3 eV too low, and that of an oxide of Al and Ti 1.5 eV too high. So a change in the barrier for electrons between insulators was no better than predicting none.", "caveats": ["By our own rule, a cell is partly crystallised if its cations' strongest Bragg peak is over half a perfect crystal's. Glassy ones have 0.15 to 0.4 of it, and some lie between.", "The hybrid's gaps of these glasses can miss those of real films by about 2 eV either way. Silica's is 9.9 eV against a measured 8.9 (Afanas'ev and Stesmans, 2000), and MgO's barriers on GaN are 2.3 eV for holes and 0.1 for electrons, against a measured 1.2 and 2.8 (Supardan and colleagues, 2019)."], "quench_ps": 14.1, "partly_crystallised": false, "strongest_bragg_peak_of_the_cations": 0.334, "barriers_ev": {"electrons": -0.451, "holes": 2.119}, "r2scan_gap_at_one_k_point_ev": 1.715, "largest_force_left_ev_angstrom": 0.129, "structure_from_learned_potential": {"lattice_angstrom": [[9.228, 5.328, 0.0], [-9.228, 5.328, 0.0], [0.0, 0.0, 43.004]], "sites_fractional": [["Si", 0.9955, 0.5013, 0.6372], ["Si", 0.1644, 0.8377, 0.6376], ["Si", 0.9951, 0.9977, 0.6385], ["Si", 0.1664, 0.3399, 0.6376], ["Si", 0.3341, 0.6706, 0.6375], ["Si", 0.3314, 0.1668, 0.6376], ["Si", 0.496, 0.5024, 0.6373], ["Si", 0.6632, 0.8389, 0.6372], ["Si", 0.4957, 0.0022, 0.6365], ["Si", 0.6665, 0.338, 0.6374], ["Si", 0.8334, 0.6698, 0.6376], ["Si", 0.8329, 0.1693, 0.6369], ["C", 0.1652, 0.6694, 0.6241], ["C", 0.3304, 0.0015, 0.6219], ["C", 0.1636, 0.1687, 0.6245], ["C", 0.3316, 0.5035, 0.6221], ["C", 0.4973, 0.8363, 0.6218], ["C", 0.4976, 0.3353, 0.6233], ["C", 0.6654, 0.67, 0.6239], ["C", 0.8322, 0.0017, 0.6227], ["C", 0.6647, 0.1689, 0.6231], ["C", 0.8319, 0.5036, 0.622], ["C", 0.9984, 0.8349, 0.6224], ["C", 0.9995, 0.3368, 0.6222], ["Si", 0.1664, 0.6672, 0.5793], ["Si", 0.3327, 0.0001, 0.5785], ["Si", 0.1658, 0.1669, 0.5795], ["Si", 0.3329, 0.5006, 0.5786], ["Si", 0.4994, 0.8337, 0.5785], ["Si", 0.4995, 0.3336, 0.5791], ["Si", 0.6665, 0.6672, 0.5793], ["Si", 0.8333, 0.0001, 0.5789], ["Si", 0.6663, 0.167, 0.579], ["Si", 0.8332, 0.5007, 0.5786], ["Si", 0.9998, 0.8335, 0.5788], ["Si", 0.0001, 0.334, 0.5787], ["C", 0.1667, 0.5, 0.5642], ["C", 0.3333, 0.8333, 0.5642], ["C", 0.1667, 1.0, 0.5642], ["C", 0.3333, 0.3333, 0.5642], ["C", 0.5, 0.6667, 0.5642], ["C", 0.5, 0.1667, 0.5642], ["C", 0.6667, 0.5, 0.5642], ["C", 0.8333, 0.8333, 0.5642], ["C", 0.6667, 1.0, 0.5642], ["C", 0.8333, 0.3333, 0.5642], ["C", 0.0, 0.6667, 0.5642], ["C", 0.0, 0.1667, 0.5642], ["Si", 0.1667, 0.5, 0.5201], ["Si", 0.3333, 0.8333, 0.5201], ["Si", 0.1667, 1.0, 0.5201], ["Si", 0.3333, 0.3333, 0.5201], ["Si", 0.5, 0.6667, 0.5201], ["Si", 0.5, 0.1667, 0.5201], ["Si", 0.6667, 0.5, 0.5201], ["Si", 0.8333, 0.8333, 0.5201], ["Si", 0.6667, 1.0, 0.5201], ["Si", 0.8333, 0.3333, 0.5201], ["Si", 0.0, 0.6667, 0.5201], ["Si", 0.0, 0.1667, 0.5201], ["C", 0.1667, 0.6667, 0.5055], ["C", 0.3333, 0.0, 0.5055], ["C", 0.1667, 0.1667, 0.5055], ["C", 0.3333, 0.5, 0.5055], ["C", 0.5, 0.8333, 0.5055], ["C", 0.5, 0.3333, 0.5055], ["C", 0.6667, 0.6667, 0.5055], ["C", 0.8333, 0.0, 0.5055], ["C", 0.6667, 0.1667, 0.5055], ["C", 0.8333, 0.5, 0.5055], ["C", 0.0, 0.8333, 0.5055], ["C", 0.0, 0.3333, 0.5055], ["Si", 0.1667, 0.6667, 0.4616], ["Si", 0.3333, 0.0, 0.4616], ["Si", 0.1667, 0.1667, 0.4616], ["Si", 0.3333, 0.5, 0.4616], ["Si", 0.5, 0.8333, 0.4616], ["Si", 0.5, 0.3333, 0.4616], ["Si", 0.6667, 0.6667, 0.4616], ["Si", 0.8333, 0.0, 0.4616], ["Si", 0.6667, 0.1667, 0.4616], ["Si", 0.8333, 0.5, 0.4616], ["Si", 0.0, 0.8333, 0.4616], ["Si", 0.0, 0.3333, 0.4616], ["C", 1.0, 0.5, 0.4471], ["C", 0.1667, 0.8333, 0.4471], ["C", 0.0, 0.0, 0.4471], ["C", 0.1667, 0.3333, 0.4471], ["C", 0.3333, 0.6667, 0.4471], ["C", 0.3333, 0.1667, 0.4471], ["C", 0.5, 0.5, 0.4471], ["C", 0.6667, 0.8333, 0.4471], ["C", 0.5, 1.0, 0.4471], ["C", 0.6667, 0.3333, 0.4471], ["C", 0.8333, 0.6667, 0.4471], ["C", 0.8333, 0.1667, 0.4471], ["Si", 1.0, 0.5, 0.403], ["Si", 0.1667, 0.8333, 0.403], ["Si", 0.0, 0.0, 0.403], ["Si", 0.1667, 0.3333, 0.403], ["Si", 0.3333, 0.6667, 0.403], ["Si", 0.3333, 0.1667, 0.403], ["Si", 0.5, 0.5, 0.403], ["Si", 0.6667, 0.8333, 0.403], ["Si", 0.5, 1.0, 0.403], ["Si", 0.6667, 0.3333, 0.403], ["Si", 0.8333, 0.6667, 0.403], ["Si", 0.8333, 0.1667, 0.403], ["C", 0.1667, 0.6667, 0.3884], ["C", 0.3333, 0.0, 0.3884], ["C", 0.1667, 0.1667, 0.3884], ["C", 0.3333, 0.5, 0.3884], ["C", 0.5, 0.8333, 0.3884], ["C", 0.5, 0.3333, 0.3884], ["C", 0.6667, 0.6667, 0.3884], ["C", 0.8333, 0.0, 0.3884], ["C", 0.6667, 0.1667, 0.3884], ["C", 0.8333, 0.5, 0.3884], ["C", 0.0, 0.8333, 0.3884], ["C", 0.0, 0.3333, 0.3884], ["H", 0.1667, 0.6667, 0.3635], ["H", 0.3333, 0.0, 0.3635], ["H", 0.1667, 0.1667, 0.3635], ["H", 0.3333, 0.5, 0.3635], ["H", 0.5, 0.8333, 0.3635], ["H", 0.5, 0.3333, 0.3635], ["H", 0.6667, 0.6667, 0.3635], ["H", 0.8333, 0.0, 0.3635], ["H", 0.6667, 0.1667, 0.3635], ["H", 0.8333, 0.5, 0.3635], ["H", 0.0, 0.8333, 0.3635], ["H", 0.0, 0.3333, 0.3635], ["Si", 0.0015, 0.5015, 0.9987], ["Si", 0.1633, 0.8305, 1.0], ["Si", 0.9988, 0.001, 0.0003], ["Si", 0.1669, 0.3311, 0.0004], ["Si", 0.3275, 0.6627, 0.9986], ["Si", 0.3319, 0.1653, 0.0007], ["Si", 0.4979, 0.5021, 0.0001], ["Si", 0.6649, 0.8323, 0.0001], ["Si", 0.4977, 0.9992, 0.0005], ["Si", 0.6655, 0.3323, 1.0], ["Si", 0.8273, 0.6637, 0.9998], ["Si", 0.8301, 0.1657, 0.9997], ["C", 0.1659, 0.6662, 0.0148], ["C", 0.3305, 0.9981, 0.0145], ["C", 0.1659, 0.1657, 0.0155], ["C", 0.3311, 0.4996, 0.0146], ["C", 0.4962, 0.8303, 0.0134], ["C", 0.499, 0.3345, 0.0138], ["C", 0.6637, 0.6661, 0.0153], ["C", 0.8312, 0.9996, 0.0142], ["C", 0.6646, 0.1659, 0.0154], ["C", 0.833, 0.4994, 0.0137], ["C", 0.9964, 0.8317, 0.0138], ["C", 0.9992, 0.3325, 0.0134], ["Si", 0.1667, 0.6665, 0.0584], ["Si", 0.3328, 0.9995, 0.0585], ["Si", 0.1666, 0.1666, 0.0589], ["Si", 0.333, 0.5002, 0.0585], ["Si", 0.499, 0.8324, 0.0581], ["Si", 0.4999, 0.3337, 0.0583], ["Si", 0.6661, 0.6665, 0.0587], ["Si", 0.8329, 1.0, 0.0584], ["Si", 0.6665, 0.1667, 0.0587], ["Si", 0.8335, 0.4999, 0.0581], ["Si", 0.9993, 0.8329, 0.0582], ["Si", 0.9998, 0.3333, 0.058], ["C", 0.1667, 0.5, 0.0731], ["C", 0.3333, 0.8333, 0.0731], ["C", 0.1667, 1.0, 0.0731], ["C", 0.3333, 0.3333, 0.0731], ["C", 0.5, 0.6667, 0.0731], ["C", 0.5, 0.1667, 0.0731], ["C", 0.6667, 0.5, 0.0731], ["C", 0.8333, 0.8333, 0.0731], ["C", 0.6667, 1.0, 0.0731], ["C", 0.8333, 0.3333, 0.0731], ["C", 0.0, 0.6667, 0.0731], ["C", 0.0, 0.1667, 0.0731], ["Si", 0.1667, 0.5, 0.1171], ["Si", 0.3333, 0.8333, 0.1171], ["Si", 0.1667, 1.0, 0.1171], ["Si", 0.3333, 0.3333, 0.1171], ["Si", 0.5, 0.6667, 0.1171], ["Si", 0.5, 0.1667, 0.1171], ["Si", 0.6667, 0.5, 0.1171], ["Si", 0.8333, 0.8333, 0.1171], ["Si", 0.6667, 1.0, 0.1171], ["Si", 0.8333, 0.3333, 0.1171], ["Si", 0.0, 0.6667, 0.1171], ["Si", 0.0, 0.1667, 0.1171], ["C", 0.1667, 0.6667, 0.1318], ["C", 0.3333, 0.0, 0.1318], ["C", 0.1667, 0.1667, 0.1318], ["C", 0.3333, 0.5, 0.1318], ["C", 0.5, 0.8333, 0.1318], ["C", 0.5, 0.3333, 0.1318], ["C", 0.6667, 0.6667, 0.1318], ["C", 0.8333, 0.0, 0.1318], ["C", 0.6667, 0.1667, 0.1318], ["C", 0.8333, 0.5, 0.1318], ["C", 0.0, 0.8333, 0.1318], ["C", 0.0, 0.3333, 0.1318], ["Si", 0.1667, 0.6667, 0.1757], ["Si", 0.3333, 0.0, 0.1757], ["Si", 0.1667, 0.1667, 0.1757], ["Si", 0.3333, 0.5, 0.1757], ["Si", 0.5, 0.8333, 0.1757], ["Si", 0.5, 0.3333, 0.1757], ["Si", 0.6667, 0.6667, 0.1757], ["Si", 0.8333, 0.0, 0.1757], ["Si", 0.6667, 0.1667, 0.1757], ["Si", 0.8333, 0.5, 0.1757], ["Si", 0.0, 0.8333, 0.1757], ["Si", 0.0, 0.3333, 0.1757], ["C", 1.0, 0.5, 0.1902], ["C", 0.1667, 0.8333, 0.1902], ["C", 0.0, 0.0, 0.1902], ["C", 0.1667, 0.3333, 0.1902], ["C", 0.3333, 0.6667, 0.1902], ["C", 0.3333, 0.1667, 0.1902], ["C", 0.5, 0.5, 0.1902], ["C", 0.6667, 0.8333, 0.1902], ["C", 0.5, 1.0, 0.1902], ["C", 0.6667, 0.3333, 0.1902], ["C", 0.8333, 0.6667, 0.1902], ["C", 0.8333, 0.1667, 0.1902], ["Si", 1.0, 0.5, 0.2342], ["Si", 0.1667, 0.8333, 0.2342], ["Si", 0.0, 0.0, 0.2342], ["Si", 0.1667, 0.3333, 0.2342], ["Si", 0.3333, 0.6667, 0.2342], ["Si", 0.3333, 0.1667, 0.2342], ["Si", 0.5, 0.5, 0.2342], ["Si", 0.6667, 0.8333, 0.2342], ["Si", 0.5, 1.0, 0.2342], ["Si", 0.6667, 0.3333, 0.2342], ["Si", 0.8333, 0.6667, 0.2342], ["Si", 0.8333, 0.1667, 0.2342], ["C", 0.1667, 0.6667, 0.2489], ["C", 0.3333, 0.0, 0.2489], ["C", 0.1667, 0.1667, 0.2489], ["C", 0.3333, 0.5, 0.2489], ["C", 0.5, 0.8333, 0.2489], ["C", 0.5, 0.3333, 0.2489], ["C", 0.6667, 0.6667, 0.2489], ["C", 0.8333, 0.0, 0.2489], ["C", 0.6667, 0.1667, 0.2489], ["C", 0.8333, 0.5, 0.2489], ["C", 0.0, 0.8333, 0.2489], ["C", 0.0, 0.3333, 0.2489], ["H", 0.1667, 0.6667, 0.2737], ["H", 0.3333, 0.0, 0.2737], ["H", 0.1667, 0.1667, 0.2737], ["H", 0.3333, 0.5, 0.2737], ["H", 0.5, 0.8333, 0.2737], ["H", 0.5, 0.3333, 0.2737], ["H", 0.6667, 0.6667, 0.2737], ["H", 0.8333, 0.0, 0.2737], ["H", 0.6667, 0.1667, 0.2737], ["H", 0.8333, 0.5, 0.2737], ["H", 0.0, 0.8333, 0.2737], ["H", 0.0, 0.3333, 0.2737], ["Ti", 0.0622, 0.4154, 0.8673], ["O", 0.8442, 0.6716, 0.676], ["O", 0.7902, 0.0541, 0.8557], ["Ti", 0.6415, 0.7859, 0.755], ["O", 0.2103, 0.5402, 0.8975], ["O", 0.9206, 0.7374, 0.7915], ["Ti", 0.6775, 0.6896, 0.9383], ["Ti", 0.9429, 0.8366, 0.7081], ["O", 0.9257, 0.2942, 0.8931], ["Ti", 0.815, 0.4882, 0.7028], ["O", 0.4349, 0.4787, 0.8383], ["O", 0.8073, 0.9478, 0.7911], ["O", 0.4965, 0.519, 0.9615], ["O", 0.2927, 0.806, 0.9065], ["O", 0.1645, 0.9481, 0.8031], ["O", 0.1329, 0.5968, 0.8451], ["O", 0.3629, 0.3935, 0.7312], ["O", 0.9922, 0.5445, 0.7855], ["O", 0.3493, 0.8767, 0.7244], ["O", 0.9179, 0.6632, 0.7303], ["Ti", 0.1367, 0.6771, 0.9349], ["O", 0.9539, 0.1675, 0.7342], ["O", 0.68, 0.357, 0.6748], ["O", 0.3091, 0.6432, 0.9598], ["O", 0.3118, 0.5285, 0.7857], ["Ti", 0.4287, 0.8981, 0.7636], ["Ti", 0.7925, 0.5863, 0.7661], ["Ti", 0.301, 0.7284, 0.8717], ["O", 0.9816, 0.7631, 0.8487], ["Ti", 0.5718, 0.6089, 0.8621], ["O", 0.2465, 0.7405, 0.7784], ["Ti", 0.8775, 0.6793, 0.8843], ["O", 0.8077, 0.776, 0.9068], ["O", 0.8464, 0.1791, 0.6742], ["Hf", 0.0997, 0.7292, 0.8132], ["O", 0.9901, 0.6307, 0.9068], ["Hf", 0.26, 0.3546, 0.8091], ["O", 0.1507, 0.3216, 0.8506], ["Hf", 0.3249, 0.4911, 0.9309], ["O", 0.5276, 0.8246, 0.7875], ["O", 0.8647, 0.3841, 0.7281], ["Hf", 0.9298, 0.8959, 0.8201], ["O", 0.3504, 0.6768, 0.6759], ["Ti", 0.1624, 0.535, 0.7684], ["O", 0.4778, 0.9912, 0.6748], ["Ti", 0.7568, 0.191, 0.8691], ["Ti", 0.3941, 0.0502, 0.8291], ["O", 0.7995, 0.6542, 0.9621], ["O", 0.5138, 0.6011, 0.9058], ["O", 0.8136, 0.1629, 0.9617], ["O", 0.3295, 0.1482, 0.6753], ["Ti", 0.5114, 0.8592, 0.6999], ["Ti", 0.4825, 0.3439, 0.7484], ["O", 0.699, 0.5419, 0.8701], ["Ti", 0.8445, 0.3549, 0.7984], ["O", 0.6337, 0.15, 0.902], ["O", 0.1576, 0.8173, 0.9619], ["Hf", 0.9853, 0.3238, 0.7038], ["Ti", 0.6569, 0.1619, 0.9435], ["O", 0.8672, 0.3538, 0.8411], ["O", 0.9794, 0.4911, 0.6753], ["O", 0.373, 0.2711, 0.7864], ["O", 0.6476, 0.8548, 0.6746], ["O", 0.6596, 0.4591, 0.7302], ["O", 0.1837, 0.3272, 0.9621], ["O", 0.0191, 0.5189, 0.9611], ["O", 0.1013, 0.1349, 0.7857], ["O", 0.72, 0.7761, 0.8388], ["O", 0.0448, 0.3429, 0.7896], ["O", 0.8083, 0.8458, 0.7307], ["O", 0.1719, 0.3643, 0.6761], ["O", 0.3231, 0.1601, 0.9625], ["O", 0.0113, 0.0193, 0.9625], ["O", 0.6428, 0.6282, 0.7711], ["O", 0.342, 0.1666, 0.8501], ["O", 0.0405, 0.0471, 0.8501], ["O", 0.5717, 0.0759, 0.8391], ["Ti", 0.1939, 0.1612, 0.8732], ["O", 0.6661, 0.8235, 0.9617], ["O", 0.7705, 0.1702, 0.7859], ["Ti", 0.352, 0.5153, 0.7029], ["O", 0.6048, 0.9481, 0.7365], ["O", 0.1652, 0.8543, 0.676], ["O", 0.6614, 0.3189, 0.9619], ["Hf", 0.6331, 0.9094, 0.8284], ["Ti", 0.1724, 0.1413, 0.9397], ["O", 0.4159, 0.0387, 0.785], ["O", 0.2913, 0.8626, 0.8418], ["O", 0.5054, 0.0093, 0.9625], ["Ti", 0.2944, 0.0014, 0.7027], ["O", 0.7108, 0.4097, 0.7875], ["O", 0.1502, 0.0341, 0.9053], ["O", 0.3926, 0.1565, 0.7359], ["O", 0.1726, 0.4952, 0.7279], ["O", 0.486, 0.6865, 0.726], ["Ti", 0.927, 0.1454, 0.7739], ["O", 0.9803, 0.9707, 0.6761], ["Ti", 0.2292, 0.0741, 0.7695], ["O", 0.4753, 0.5029, 0.675], ["O", 0.1331, 0.9662, 0.7319], ["O", 0.2488, 0.299, 0.908], ["O", 0.4819, 0.7615, 0.8581]]}, "structure_after_r2scan": {"lattice_angstrom": [[9.228, 5.328, 0.0], [-9.228, 5.328, 0.0], [0.0, 0.0, 43.004]], "sites_fractional": [["Si", 0.9967, 0.4997, 0.6372], ["Si", 0.1648, 0.8346, 0.6369], ["Si", 0.9968, 0.9959, 0.6383], ["Si", 0.1684, 0.3389, 0.6374], ["Si", 0.3357, 0.6687, 0.6373], ["Si", 0.333, 0.1646, 0.6374], ["Si", 0.498, 0.5009, 0.6369], ["Si", 0.6655, 0.8378, 0.6368], ["Si", 0.4967, 1.0, 0.6363], ["Si", 0.6673, 0.3365, 0.6374], ["Si", 0.8349, 0.6682, 0.6374], ["Si", 0.8353, 0.1683, 0.6373], ["C", 0.1665, 0.6671, 0.624], ["C", 0.3315, 0.9995, 0.6217], ["C", 0.1652, 0.1675, 0.6248], ["C", 0.3335, 0.5022, 0.622], ["C", 0.4988, 0.8349, 0.6218], ["C", 0.4988, 0.3337, 0.6233], ["C", 0.667, 0.6689, 0.6239], ["C", 0.834, 0.001, 0.6228], ["C", 0.6661, 0.1675, 0.6236], ["C", 0.8329, 0.5019, 0.6221], ["C", 0.9994, 0.8334, 0.6222], ["C", 0.0009, 0.3356, 0.6224], ["Si", 0.1666, 0.6666, 0.5792], ["Si", 0.3329, 0.9997, 0.5784], ["Si", 0.1661, 0.1666, 0.5795], ["Si", 0.3331, 0.5004, 0.5785], ["Si", 0.4995, 0.8334, 0.5784], ["Si", 0.4996, 0.3332, 0.579], ["Si", 0.6669, 0.6671, 0.5792], ["Si", 0.8336, 0.0001, 0.5789], ["Si", 0.6665, 0.1667, 0.5791], ["Si", 0.8333, 0.5004, 0.5786], ["Si", 0.9998, 0.8332, 0.5786], ["Si", 0.0003, 0.3338, 0.5787], ["C", 0.1667, 0.5, 0.5642], ["C", 0.3333, 0.8333, 0.5642], ["C", 0.1667, 1.0, 0.5642], ["C", 0.3333, 0.3333, 0.5642], ["C", 0.5, 0.6667, 0.5642], ["C", 0.5, 0.1667, 0.5642], ["C", 0.6667, 0.5, 0.5642], ["C", 0.8333, 0.8333, 0.5642], ["C", 0.6667, 1.0, 0.5642], ["C", 0.8333, 0.3333, 0.5642], ["C", 0.0, 0.6667, 0.5642], ["C", 0.0, 0.1667, 0.5642], ["Si", 0.1667, 0.5, 0.5201], ["Si", 0.3333, 0.8333, 0.5201], ["Si", 0.1667, 1.0, 0.5201], ["Si", 0.3333, 0.3333, 0.5201], ["Si", 0.5, 0.6667, 0.5201], ["Si", 0.5, 0.1667, 0.5201], ["Si", 0.6667, 0.5, 0.5201], ["Si", 0.8333, 0.8333, 0.5201], ["Si", 0.6667, 1.0, 0.5201], ["Si", 0.8333, 0.3333, 0.5201], ["Si", 0.0, 0.6667, 0.5201], ["Si", 0.0, 0.1667, 0.5201], ["C", 0.1667, 0.6667, 0.5055], ["C", 0.3333, 0.0, 0.5055], ["C", 0.1667, 0.1667, 0.5055], ["C", 0.3333, 0.5, 0.5055], ["C", 0.5, 0.8333, 0.5055], ["C", 0.5, 0.3333, 0.5055], ["C", 0.6667, 0.6667, 0.5055], ["C", 0.8333, 0.0, 0.5055], ["C", 0.6667, 0.1667, 0.5055], ["C", 0.8333, 0.5, 0.5055], ["C", 0.0, 0.8333, 0.5055], ["C", 0.0, 0.3333, 0.5055], ["Si", 0.1667, 0.6667, 0.4616], ["Si", 0.3333, 0.0, 0.4616], ["Si", 0.1667, 0.1667, 0.4616], ["Si", 0.3333, 0.5, 0.4616], ["Si", 0.5, 0.8333, 0.4616], ["Si", 0.5, 0.3333, 0.4616], ["Si", 0.6667, 0.6667, 0.4616], ["Si", 0.8333, 0.0, 0.4616], ["Si", 0.6667, 0.1667, 0.4616], ["Si", 0.8333, 0.5, 0.4616], ["Si", 0.0, 0.8333, 0.4616], ["Si", 0.0, 0.3333, 0.4616], ["C", 1.0, 0.5, 0.4471], ["C", 0.1667, 0.8333, 0.4471], ["C", 0.0, 0.0, 0.4471], ["C", 0.1667, 0.3333, 0.4471], ["C", 0.3333, 0.6667, 0.4471], ["C", 0.3333, 0.1667, 0.4471], ["C", 0.5, 0.5, 0.4471], ["C", 0.6667, 0.8333, 0.4471], ["C", 0.5, 1.0, 0.4471], ["C", 0.6667, 0.3333, 0.4471], ["C", 0.8333, 0.6667, 0.4471], ["C", 0.8333, 0.1667, 0.4471], ["Si", 1.0, 0.5, 0.403], ["Si", 0.1667, 0.8333, 0.403], ["Si", 0.0, 0.0, 0.403], ["Si", 0.1667, 0.3333, 0.403], ["Si", 0.3333, 0.6667, 0.403], ["Si", 0.3333, 0.1667, 0.403], ["Si", 0.5, 0.5, 0.403], ["Si", 0.6667, 0.8333, 0.403], ["Si", 0.5, 1.0, 0.403], ["Si", 0.6667, 0.3333, 0.403], ["Si", 0.8333, 0.6667, 0.403], ["Si", 0.8333, 0.1667, 0.403], ["C", 0.1667, 0.6667, 0.3884], ["C", 0.3333, 0.0, 0.3884], ["C", 0.1667, 0.1667, 0.3884], ["C", 0.3333, 0.5, 0.3884], ["C", 0.5, 0.8333, 0.3884], ["C", 0.5, 0.3333, 0.3884], ["C", 0.6667, 0.6667, 0.3884], ["C", 0.8333, 0.0, 0.3884], ["C", 0.6667, 0.1667, 0.3884], ["C", 0.8333, 0.5, 0.3884], ["C", 0.0, 0.8333, 0.3884], ["C", 0.0, 0.3333, 0.3884], ["H", 0.1667, 0.6667, 0.3635], ["H", 0.3333, 0.0, 0.3635], ["H", 0.1667, 0.1667, 0.3635], ["H", 0.3333, 0.5, 0.3635], ["H", 0.5, 0.8333, 0.3635], ["H", 0.5, 0.3333, 0.3635], ["H", 0.6667, 0.6667, 0.3635], ["H", 0.8333, 0.0, 0.3635], ["H", 0.6667, 0.1667, 0.3635], ["H", 0.8333, 0.5, 0.3635], ["H", 0.0, 0.8333, 0.3635], ["H", 0.0, 0.3333, 0.3635], ["Si", 0.0036, 0.501, 0.9989], ["Si", 0.1664, 0.8303, 0.0004], ["Si", 0.0008, 0.0004, 0.0002], ["Si", 0.169, 0.3296, 0.0003], ["Si", 0.3301, 0.6608, 0.9988], ["Si", 0.3331, 0.1638, 0.0009], ["Si", 0.5011, 0.5012, 0.0007], ["Si", 0.6673, 0.8317, 0.0], ["Si", 0.4997, 0.9984, 0.0004], ["Si", 0.6669, 0.3318, 0.0001], ["Si", 0.8303, 0.6633, 0.0001], ["Si", 0.8323, 0.1653, 0.9999], ["C", 0.1681, 0.6655, 0.015], ["C", 0.3329, 0.9976, 0.0146], ["C", 0.1673, 0.1646, 0.0156], ["C", 0.3331, 0.4982, 0.0147], ["C", 0.4983, 0.8296, 0.0132], ["C", 0.5003, 0.333, 0.014], ["C", 0.6666, 0.6661, 0.0155], ["C", 0.8332, 0.9991, 0.0141], ["C", 0.6664, 0.1654, 0.0154], ["C", 0.8347, 0.4986, 0.0138], ["C", 0.999, 0.8315, 0.0137], ["C", 0.0015, 0.3321, 0.0132], ["Si", 0.1671, 0.6663, 0.0585], ["Si", 0.3332, 0.9994, 0.0586], ["Si", 0.1667, 0.1664, 0.0589], ["Si", 0.3331, 0.4999, 0.0585], ["Si", 0.4993, 0.8322, 0.058], ["Si", 0.5, 0.3333, 0.0584], ["Si", 0.6666, 0.6666, 0.0588], ["Si", 0.8332, 0.9998, 0.0583], ["Si", 0.6667, 0.1665, 0.0587], ["Si", 0.8338, 0.4997, 0.0581], ["Si", 0.9997, 0.8329, 0.0582], ["Si", 0.0002, 0.3332, 0.0579], ["C", 0.1667, 0.5, 0.0731], ["C", 0.3333, 0.8333, 0.0731], ["C", 0.1667, 1.0, 0.0731], ["C", 0.3333, 0.3333, 0.0731], ["C", 0.5, 0.6667, 0.0731], ["C", 0.5, 0.1667, 0.0731], ["C", 0.6667, 0.5, 0.0731], ["C", 0.8333, 0.8333, 0.0731], ["C", 0.6667, 1.0, 0.0731], ["C", 0.8333, 0.3333, 0.0731], ["C", 0.0, 0.6667, 0.0731], ["C", 0.0, 0.1667, 0.0731], ["Si", 0.1667, 0.5, 0.1171], ["Si", 0.3333, 0.8333, 0.1171], ["Si", 0.1667, 1.0, 0.1171], ["Si", 0.3333, 0.3333, 0.1171], ["Si", 0.5, 0.6667, 0.1171], ["Si", 0.5, 0.1667, 0.1171], ["Si", 0.6667, 0.5, 0.1171], ["Si", 0.8333, 0.8333, 0.1171], ["Si", 0.6667, 1.0, 0.1171], ["Si", 0.8333, 0.3333, 0.1171], ["Si", 0.0, 0.6667, 0.1171], ["Si", 0.0, 0.1667, 0.1171], ["C", 0.1667, 0.6667, 0.1318], ["C", 0.3333, 0.0, 0.1318], ["C", 0.1667, 0.1667, 0.1318], ["C", 0.3333, 0.5, 0.1318], ["C", 0.5, 0.8333, 0.1318], ["C", 0.5, 0.3333, 0.1318], ["C", 0.6667, 0.6667, 0.1318], ["C", 0.8333, 0.0, 0.1318], ["C", 0.6667, 0.1667, 0.1318], ["C", 0.8333, 0.5, 0.1318], ["C", 0.0, 0.8333, 0.1318], ["C", 0.0, 0.3333, 0.1318], ["Si", 0.1667, 0.6667, 0.1757], ["Si", 0.3333, 0.0, 0.1757], ["Si", 0.1667, 0.1667, 0.1757], ["Si", 0.3333, 0.5, 0.1757], ["Si", 0.5, 0.8333, 0.1757], ["Si", 0.5, 0.3333, 0.1757], ["Si", 0.6667, 0.6667, 0.1757], ["Si", 0.8333, 0.0, 0.1757], ["Si", 0.6667, 0.1667, 0.1757], ["Si", 0.8333, 0.5, 0.1757], ["Si", 0.0, 0.8333, 0.1757], ["Si", 0.0, 0.3333, 0.1757], ["C", 1.0, 0.5, 0.1902], ["C", 0.1667, 0.8333, 0.1902], ["C", 0.0, 0.0, 0.1902], ["C", 0.1667, 0.3333, 0.1902], ["C", 0.3333, 0.6667, 0.1902], ["C", 0.3333, 0.1667, 0.1902], ["C", 0.5, 0.5, 0.1902], ["C", 0.6667, 0.8333, 0.1902], ["C", 0.5, 1.0, 0.1902], ["C", 0.6667, 0.3333, 0.1902], ["C", 0.8333, 0.6667, 0.1902], ["C", 0.8333, 0.1667, 0.1902], ["Si", 1.0, 0.5, 0.2342], ["Si", 0.1667, 0.8333, 0.2342], ["Si", 0.0, 0.0, 0.2342], ["Si", 0.1667, 0.3333, 0.2342], ["Si", 0.3333, 0.6667, 0.2342], ["Si", 0.3333, 0.1667, 0.2342], ["Si", 0.5, 0.5, 0.2342], ["Si", 0.6667, 0.8333, 0.2342], ["Si", 0.5, 1.0, 0.2342], ["Si", 0.6667, 0.3333, 0.2342], ["Si", 0.8333, 0.6667, 0.2342], ["Si", 0.8333, 0.1667, 0.2342], ["C", 0.1667, 0.6667, 0.2489], ["C", 0.3333, 0.0, 0.2489], ["C", 0.1667, 0.1667, 0.2489], ["C", 0.3333, 0.5, 0.2489], ["C", 0.5, 0.8333, 0.2489], ["C", 0.5, 0.3333, 0.2489], ["C", 0.6667, 0.6667, 0.2489], ["C", 0.8333, 0.0, 0.2489], ["C", 0.6667, 0.1667, 0.2489], ["C", 0.8333, 0.5, 0.2489], ["C", 0.0, 0.8333, 0.2489], ["C", 0.0, 0.3333, 0.2489], ["H", 0.1667, 0.6667, 0.2737], ["H", 0.3333, 0.0, 0.2737], ["H", 0.1667, 0.1667, 0.2737], ["H", 0.3333, 0.5, 0.2737], ["H", 0.5, 0.8333, 0.2737], ["H", 0.5, 0.3333, 0.2737], ["H", 0.6667, 0.6667, 0.2737], ["H", 0.8333, 0.0, 0.2737], ["H", 0.6667, 0.1667, 0.2737], ["H", 0.8333, 0.5, 0.2737], ["H", 0.0, 0.8333, 0.2737], ["H", 0.0, 0.3333, 0.2737], ["Ti", 0.085, 0.4103, 0.8688], ["O", 0.8477, 0.6684, 0.6759], ["O", 0.8004, 0.045, 0.8592], ["Ti", 0.6627, 0.8, 0.7552], ["O", 0.2307, 0.5356, 0.8982], ["O", 0.939, 0.7144, 0.7918], ["Ti", 0.6896, 0.6929, 0.9383], ["Ti", 0.9546, 0.8319, 0.7068], ["O", 0.9496, 0.2859, 0.8946], ["Ti", 0.8172, 0.4822, 0.7027], ["O", 0.4799, 0.4833, 0.8405], ["O", 0.8133, 0.9444, 0.7921], ["O", 0.5048, 0.518, 0.9623], ["O", 0.3154, 0.8017, 0.9079], ["O", 0.1873, 0.9334, 0.8039], ["O", 0.1546, 0.5927, 0.8474], ["O", 0.3591, 0.3785, 0.7286], ["O", 0.0206, 0.5113, 0.791], ["O", 0.3585, 0.8661, 0.7243], ["O", 0.9146, 0.6535, 0.7301], ["Ti", 0.1541, 0.679, 0.9368], ["O", 0.9695, 0.1698, 0.7338], ["O", 0.6787, 0.3538, 0.675], ["O", 0.3127, 0.6377, 0.96], ["O", 0.3528, 0.5404, 0.7889], ["Ti", 0.4369, 0.8867, 0.7641], ["Ti", 0.7876, 0.5848, 0.7658], ["Ti", 0.3249, 0.7255, 0.8732], ["O", 0.0089, 0.7684, 0.8486], ["Ti", 0.6105, 0.6178, 0.865], ["O", 0.2588, 0.7268, 0.779], ["Ti", 0.9087, 0.6976, 0.8851], ["O", 0.817, 0.7809, 0.906], ["O", 0.8527, 0.1786, 0.6746], ["Hf", 0.1193, 0.7157, 0.8147], ["O", 0.0151, 0.6412, 0.907], ["Hf", 0.3105, 0.3693, 0.8126], ["O", 0.1816, 0.3253, 0.8514], ["Hf", 0.3369, 0.4826, 0.9316], ["O", 0.5425, 0.8283, 0.7887], ["O", 0.8662, 0.3777, 0.7275], ["Hf", 0.9558, 0.8913, 0.8161], ["O", 0.3542, 0.6734, 0.6759], ["Ti", 0.1906, 0.5182, 0.7709], ["O", 0.4755, 0.9837, 0.6749], ["Ti", 0.7771, 0.1891, 0.8713], ["Ti", 0.411, 0.0427, 0.8289], ["O", 0.8083, 0.6554, 0.9622], ["O", 0.5306, 0.5936, 0.9068], ["O", 0.8172, 0.1638, 0.9618], ["O", 0.3335, 0.1418, 0.6751], ["Ti", 0.5154, 0.8506, 0.7002], ["Ti", 0.4739, 0.3243, 0.7452], ["O", 0.7362, 0.5487, 0.8719], ["Ti", 0.8445, 0.3548, 0.8019], ["O", 0.648, 0.1565, 0.9023], ["O", 0.1683, 0.8197, 0.9622], ["Hf", 0.9926, 0.3237, 0.7037], ["Ti", 0.6609, 0.1632, 0.9441], ["O", 0.8866, 0.3508, 0.8438], ["O", 0.9814, 0.4892, 0.6755], ["O", 0.363, 0.251, 0.7835], ["O", 0.6525, 0.8534, 0.6745], ["O", 0.6576, 0.4484, 0.7318], ["O", 0.1886, 0.3233, 0.962], ["O", 0.0248, 0.5203, 0.9613], ["O", 0.0736, 0.0547, 0.7795], ["O", 0.7476, 0.7768, 0.8391], ["O", 0.111, 0.3192, 0.7884], ["O", 0.8239, 0.8471, 0.7314], ["O", 0.1769, 0.3661, 0.6758], ["O", 0.3244, 0.1556, 0.9625], ["O", 0.014, 0.0169, 0.9623], ["O", 0.6534, 0.6374, 0.7729], ["O", 0.3546, 0.1616, 0.8488], ["O", 0.0572, 0.0489, 0.8462], ["O", 0.5928, 0.0783, 0.8379], ["Ti", 0.2038, 0.152, 0.8722], ["O", 0.6707, 0.8231, 0.9616], ["O", 0.8112, 0.1886, 0.7858], ["Ti", 0.3597, 0.5157, 0.7023], ["O", 0.6158, 0.9439, 0.7365], ["O", 0.1633, 0.8443, 0.6754], ["O", 0.6635, 0.3196, 0.962], ["Hf", 0.6546, 0.9042, 0.8299], ["Ti", 0.1752, 0.1343, 0.9392], ["O", 0.4335, 0.0334, 0.7845], ["O", 0.3155, 0.8562, 0.8425], ["O", 0.5084, 0.0087, 0.9624], ["Ti", 0.3068, 0.9899, 0.7001], ["O", 0.7216, 0.4166, 0.7899], ["O", 0.1526, 0.0245, 0.9044], ["O", 0.3952, 0.1375, 0.7341], ["O", 0.1837, 0.4895, 0.7295], ["O", 0.4947, 0.6832, 0.7261], ["Ti", 0.9536, 0.1435, 0.7735], ["O", 0.9847, 0.9671, 0.6761], ["Ti", 0.233, 0.0459, 0.7678], ["O", 0.4815, 0.502, 0.6748], ["O", 0.1411, 0.9424, 0.7299], ["O", 0.2604, 0.2911, 0.9081], ["O", 0.5062, 0.7572, 0.8598]]}, "definitions": "The barrier for holes is the channel's valence edge less the insulator's, and that for electrons is the insulator's conduction edge less the channel's. By our own rule, the glass's valence edge passes over one filled level for every 20 anions, which in oxides usually puts it 0.2 to 0.7 eV under the highest, and with nitrogen can put it further. Its conduction edge passes over up to as many empty levels that are spread over fewer than ten atoms.", "run_times": ["r²SCAN and HSE06 on the channel's crystal (8 atoms): 8 s on 16 vCPUs (Intel Xeon).", "melt, quench and vibrations of the glass with PET-MAD, 6 runs (105 atoms): 1,801 to 2,863 s each on 4 vCPUs (AMD EPYC).", "r²SCAN relaxation of the glass in the DFT code, 6 runs (105 atoms): 238 to 705 s each on 16 vCPUs (AMD EPYC, Intel Xeon).", "levels of the glass in the DFT code, once with HSE06 and twice with dielectric-dependent PBE0, 6 runs (105 atoms): 349 to 1,155 s each on 16 vCPUs (AMD EPYC, Intel Xeon).", "melt and quench of the insulator on the channel with PET-MAD, 10 runs (270 atoms): 1,122 to 3,413 s each on 16 vCPUs (AMD EPYC, Intel Xeon).", "r²SCAN relaxation of the stack in the DFT code, 10 runs (366 atoms): 233 to 692 s each on 16 vCPUs (AMD EPYC, Intel Xeon)."]}